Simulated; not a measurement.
{"series": "Loss of iPr from Zr(iPr)Z3 as a radical, in the gas", "what_changes": "the ligand Z, which stays", "about": "These values are gathered from the members' own records, and the series may have further members that aren't given here. A pair of members is compared in the methods that have both. The methods disagree on it if two put it in opposite orders, each by more than any stated margin, and it's otherwise too close to tell if one is within that margin. Signs are counted likewise. A percentage is null where the mean size is within the margin. Agreement between methods doesn't show that they're right.", "quantities": [{"quantity": "the reaction's enthalpy at 298 K, in kJ/mol", "methods_and_checks": ["Single points, in Gaussian bases, on PBE0-D3(BJ) structures, with shared vibrational and spin–orbit terms. CCSD(T) is in a triple-zeta basis, with MP2's correction to quadruple zeta. A member may never have been made. The check that follows covers only the members that are marked as within it. On 30 measured transition metals' bond enthalpies (nearly all to F, Cl or methyl, and none of them to Zr or Hf), ωB97M-V is off by a mean of 18 kJ/mol (4.8%), and passes the marks that were set beforehand."], "members": [{"member": "Zr(iPr)4 (Z = iPr, isopropyl)", "ωB97M-V": 271.3, "PBE0-D3(BJ)": 256.8, "r²SCAN-D4": 242.6, "ωB97M(2)": 273.6, "CCSD(T)": 276.6}, {"member": "Zr(iPr)Cl3 (Z = Cl)", "ωB97M-V": 258.4, "PBE0-D3(BJ)": 252.5, "r²SCAN-D4": 242.6, "ωB97M(2)": 263.1, "CCSD(T)": 265.5}, {"member": "Zr(iPr)(NMe2)3 (Z = NMe2, dimethylamido)", "ωB97M-V": 271.1, "PBE0-D3(BJ)": 253.1, "r²SCAN-D4": 238.6, "ωB97M(2)": 271.2, "CCSD(T)": 271.4}, {"member": "Zr(iPr)(OMe)3 (Z = OMe, methoxo)", "ωB97M-V": 258.6, "PBE0-D3(BJ)": 245.7, "r²SCAN-D4": 232.8, "ωB97M(2)": 259.2, "CCSD(T)": 262.1}], "agreement": {"margin": 4.0, "all methods": {"on_each_member's_sign": {"agree": 4, "disagree": 0}, "on_each_pair's_order": {"agree": 2, "disagree": 0, "too_close_to_tell": 4}}, "PBE0-D3(BJ) against ωB97M-V": {"on_each_member's_sign": {"agree": 4, "disagree": 0}, "on_each_pair's_order": {"agree": 3, "disagree": 0, "too_close_to_tell": 3}, "mean_difference": -12.8, "mean_absolute_difference_as_percent_of_the_mean_size": 4.8, "mean_absolute_difference_in_changes_between_members_as_percent_of_their_mean_size": 74.0}, "r²SCAN-D4 against ωB97M-V": {"on_each_member's_sign": {"agree": 4, "disagree": 0}, "on_each_pair's_order": {"agree": 2, "disagree": 0, "too_close_to_tell": 4}, "mean_difference": -25.7, "mean_absolute_difference_as_percent_of_the_mean_size": 9.7, "mean_absolute_difference_in_changes_between_members_as_percent_of_their_mean_size": 103.5}, "ωB97M(2) against ωB97M-V": {"on_each_member's_sign": {"agree": 4, "disagree": 0}, "on_each_pair's_order": {"agree": 4, "disagree": 0, "too_close_to_tell": 2}, "mean_difference": 1.92, "mean_absolute_difference_as_percent_of_the_mean_size": 0.7, "mean_absolute_difference_in_changes_between_members_as_percent_of_their_mean_size": 30.3}, "CCSD(T) against ωB97M-V": {"on_each_member's_sign": {"agree": 4, "disagree": 0}, "on_each_pair's_order": {"agree": 4, "disagree": 0, "too_close_to_tell": 2}, "mean_difference": 4.05, "mean_absolute_difference_as_percent_of_the_mean_size": 1.5, "mean_absolute_difference_in_changes_between_members_as_percent_of_their_mean_size": 43.4}}}, {"quantity": "the length of the bond that breaks, in Å", "methods_and_checks": ["Relaxed in PBE0-D3(BJ), in the DFT code. On 33 measured gas-phase bond lengths, PBE0-D3(BJ) is off by a mean of 0.009 Å (0.5%), and passes the marks that were set beforehand."], "members": [{"member": "Zr(iPr)4 (Z = iPr, isopropyl)", "PBE0-D3(BJ)": 2.233}, {"member": "Zr(iPr)Cl3 (Z = Cl)", "PBE0-D3(BJ)": 2.175}, {"member": "Zr(iPr)(NMe2)3 (Z = NMe2, dimethylamido)", "PBE0-D3(BJ)": 2.273}, {"member": "Zr(iPr)(OMe)3 (Z = OMe, methoxo)", "PBE0-D3(BJ)": 2.244}]}]}